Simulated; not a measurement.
{"formula": "AmSF", "space_group": "P4/nmm", "property": "magnetic ground state among collinear orders", "method": {"name": "r²SCAN", "program": "dft", "known_error": "On compounds of Ce, Yb and the actinides in our tests, it told rightly whether a magnet has a net moment or is an antiferromagnet in 29 of 41, and gave moments to 30 of 43 that have no magnetic order."}, "notes": ["The moments are spins alone, and a site's is that within a sphere whose radius is about 0.4 of its atom's shortest bond.", "The values with spin–orbit coupling rest on a further run, with no atom moved and the spins started along c. All the others leave it out.", "The polarisation is averaged over about 0.1 eV.", "Rough estimates, from structures that learned potentials relaxed, put some other structures of this formula higher, and DFT didn't calculate them.", "Nearly all the compounds of Am from which the hull is built are copies of like elements' compounds, so a missing competing phase is likelier than usual.", "A partly filled 5f shell has several states in r²SCAN, and a calculation can end in one that is up to 0.1 eV per atom above the lowest, with another gap and another ranking of the magnetic orders. In our tests against measurement, r²SCAN bound trivalent americium too weakly, by about 0.8 eV for each Am atom, and tetravalent by 0.4. So it can make americium divalent where it really isn't.", "The moments on americium are the spins alone, without the orbital moment. In trivalent americium, the usual kind, the orbital moment cancels the spin, so americium may really have no moment.", "Without a U, r²SCAN can turn an insulating oxide or halide with moments into a metal.", "r²SCAN can give a metal moments that are too large, or that the real one lacks, and can choose the wrong order."], "caution": "Some of these results are doubtful; see the notes after them.", "structure": {"origin_choice": 2, "cell": {"a": 3.904, "c": 6.931}, "sites": [["Am", "2c", 0.25, 0.25, 0.2303], ["S", "2c", 0.25, 0.25, 0.6476], ["F", "2a", 0.75, 0.25, 0]], "relaxed_in": "r²SCAN", "starting_structure": "a guess, made by putting other elements into another crystal's structure, with its cell estimated from like compounds, by learned potentials and a fit to DFT's volumes"}, "values": {"magnetic_order": "ferromagnetic", "kind_of_order_is_decided_in_this_method": false, "net_moment_μB_per_formula_unit": 6.0, "magnetisation_T": 1.32, "site_moments_μB": {"Am": 5.68, "S": -0.16}, "spin_polarisation_at_fermi_level_percent": 100, "whole_band_gap_of_the_insulating_spin_eV": 2.53, "with_spin_orbit": {"sizes_of_spin_moments_μB": {"Am": 5.49, "S": 0.14}, "net_spin_moment_μB_per_formula_unit": 5.84}, "without_it_on_the_same_k_points": {"sizes_of_spin_moments_μB": {"Am": 5.68, "S": 0.16}, "net_spin_moment_μB_per_formula_unit": 6.0}, "list_of_orders": [{"order": "parallel spins", "energy_meV_per_magnetic_atom": 0}, {"order": "spins opposed in none of the Am–Am pairs at 3.90 Å, all at 4.22 Å, none at 4.65 Å, none at 5.52 Å and all at 6.93 Å", "energy_meV_per_magnetic_atom": 3.5}, {"order": "spins opposed in none of the Am–Am pairs at 3.90 Å, all at 4.22 Å, all at 4.65 Å, none at 5.52 Å and none at 6.93 Å", "energy_meV_per_magnetic_atom": 26}, {"order": "spins opposed in none of the Am–Am pairs at 3.90 Å, none at 4.22 Å, all at 4.65 Å, none at 5.52 Å and all at 6.93 Å", "energy_meV_per_magnetic_atom": 33}, {"order": "spins opposed in half of the Am–Am pairs at 3.90 Å, half at 4.22 Å, half at 4.65 Å, all at 5.52 Å and all at 6.93 Å", "energy_meV_per_magnetic_atom": 71}]}, "ground_state": {"method": "r²SCAN", "program": "dft", "energy_above_hull_meV_per_atom": 8}, "notes_on_the_results": {"notes": ["By their coarse meshes of k-points, the list's energies can be several meV off.", "The magnetic order is undecided, since the lowest states are too close to rank with confidence. One of them has opposed spins and no net moment, and the values are for another. The pairs that S bridges at over 140° are Am–S–Am at 5.52 Å (146°).", "This is the lowest state found from 13 collinear starts. The list's distances and energies, per Am, are from rougher runs with fewer k-points, on the structure relaxed from parallel spins. With the full k-points, and relaxed only where that promised a gain, the best other state lies 3.8 meV per Am higher. The best other state turns over less often than the simplest orders do, as with two layers up and two down, or unevenly, as with one spin in four. Against parallel spins, the lowest of the simplest lies at +34 meV per Am with the full k-points. The list leaves out further states, from +49 up.", "It is a half-metal, with its gap in the minority spin. r²SCAN puts the filled 5f levels of americium too high and the empty ones too low, which can close a gap, and then makes its magnetic order and spin polarisation unreliable."]}}